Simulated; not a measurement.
{"formula": "GaAlO3", "space_group": "R32", "property": "Seebeck coefficient against doping and temperature", "of": {"carriers": "holes"}, "method": {"name": "Boltzmann equation at a constant relaxation time, on HSE06's bands with spin–orbit coupling, as our own script fitted them to its levels and r²SCAN's", "program": "The DFT code and BoltzTraP2 26.3.1"}, "notes": ["BoltzTraP2 interpolated the bands from 175 k-points that symmetry leaves distinct, and misses further points near the edges by about 1 meV.", "Each mass is that of one parabolic band with as many holes and the same conductivity or Seebeck coefficient.", "The values without an axis are for grains of all orientations side by side.", "While one sign of carrier conducts, the coefficient depends on how the relaxation time changes with energy, and not on its length. The second set of values has scattering in proportion to the density of states, which in doped crystals missed measurements by more, nearly always falling short, and sometimes had the wrong sign.", "Doping only moves the Fermi level in the static crystal's bands, which is crude at 10²¹ per cm³. Phonon drag and polarons are left out, and whether the crystal can be so doped or so heated isn't calculated.", "The remaining notes are on the crystal's structure and ground state.", "The gap in r²SCAN is typically 20 to 30% too narrow, by our tests."], "caution": "Some of these results are doubtful; see the notes after them.", "values": {"net_doping_per_cm3": [1e+18, 1e+19, 1e+20, 1e+21], "seebeck_coefficient_microvolt_per_K": {"300 K": [730, 532, 336, 156], "600 K": [825, 627, 430, 238], "900 K": [870, 672, 474, 278]}, "seebeck_coefficient_with_scattering_by_density_of_states_microvolt_per_K": {"300 K": [656, 459, 267, 117], "600 K": [770, 571, 374, 188], "900 K": [820, 622, 424, 229]}, "seebeck_coefficient_by_axis_microvolt_per_K": {"a": {"300 K": [723, 525, 329, 148], "600 K": [820, 622, 424, 233], "900 K": [866, 668, 470, 274]}, "c": {"300 K": [746, 548, 353, 171], "600 K": [836, 638, 440, 246], "900 K": [878, 680, 481, 284]}}, "conductivity_over_relaxation_time_1e18_per_ohm_m_s": {"300 K": [0.012, 0.12, 1.1, 9.9], "600 K": [0.0092, 0.092, 0.92, 8.8], "900 K": [0.0079, 0.079, 0.79, 7.7]}, "conductivity_over_relaxation_time_by_axis_1e18_per_ohm_m_s": {"a": {"300 K": [0.012, 0.12, 1.2, 10], "600 K": [0.0091, 0.091, 0.91, 8.6], "900 K": [0.0077, 0.077, 0.77, 7.4]}, "c": {"300 K": [0.011, 0.11, 1.0, 9.7], "600 K": [0.0094, 0.094, 0.94, 9.2], "900 K": [0.0084, 0.084, 0.84, 8.3]}}, "fermi_level_below_the_valence_band_top_eV": {"300 K": [-0.15, -0.09, -0.03, 0.04], "600 K": [-0.37, -0.25, -0.13, 0.0], "900 K": [-0.61, -0.43, -0.25, -0.07]}, "conductivity_mass_in_electron_masses": {"300 K": [2.4, 2.4, 2.5, 2.8], "600 K": [3.1, 3.1, 3.1, 3.2], "900 K": [3.5, 3.5, 3.6, 3.7]}, "seebeck_mass_in_electron_masses": {"300 K": [6.3, 6.3, 6.3, 6.4], "600 K": [6.5, 6.5, 6.5, 6.6], "900 K": [6.2, 6.2, 6.2, 6.1]}, "highest_power_factor_over_relaxation_time_1e10_W_per_m_K2_s": {"300 K": 24, "600 K": 50, "900 K": 59}, "doping_at_that_power_factor_per_cm3": {"300 K": 9e+20, "600 K": 1e+21, "900 K": 1e+21}, "seebeck_coefficient_at_that_power_factor_microvolt_per_K": {"300 K": 161, "600 K": 238, "900 K": 278}, "gap_of_these_bands_eV": 6.02}, "structure": {"cell": {"a": 4.876, "c": 13.212}, "sites": [["Ga", "6c", 0, 0, 0.1043], ["Al", "6c", 0, 0, 0.3971], ["O", "9d", 0.3165, 0, 0], ["O", "9e", 0.7055, 0, 0.5]], "relaxed_in": "r²SCAN", "starting_structure": "an ordered model of a disordered alloy, made by putting other elements into a structure from the Materials Project or the Crystallography Open Database and relaxing it with the learned potential PET-OMat"}, "ground_state": {"method": "r²SCAN", "program": "dft", "energy_above_hull_meV_per_atom": 20, "magnetic_order": "none"}, "notes_on_the_results": {"notes": ["The bands are r²SCAN's, corrected by a fit to HSE06's own levels at 58 k-points. Near the edges the fit misses a point that is left out of it by about 4 meV, on average.", "The bands have a gap of 6.02 eV, against a gap of 4.96 eV in r²SCAN with spin–orbit coupling.", "Within 0.3 eV of their top, the valence bands have maxima at a point near k = (0.15, 0.15, 0) (6 valleys), at a point near k = (0, 0, 0.53) (2 valleys, with one spin, 0.13 eV lower), at a point near k = (0, 0, 0.56) (2 valleys, with one spin, 0.14 eV lower), at the zone-boundary point k = (0, 0.5, 1) (3 valleys, 0.17 eV lower) and further off at other points. Here k is in the reciprocal axes of the conventional cell. Valleys with a barrier of under 15 meV between them count as one. Where the coupling parts the spins, a valley that is named for a point may lie beside it.", "The highest power factor is sought among the dopings of 10¹⁷ to 10²¹ per cm³ that give the coefficient the carriers' own sign, and leave the Fermi level within 0.5 eV of the gap. At 600 and 900 K it is still rising at one of those limits."], "on_the_method": {"known_error": "In our only tests with gaps over 1 eV in r²SCAN, on three oxides and TiCoSb, whose gaps reach 2.2 eV, it fell short of all 14 measured coefficients, typically by a third."}}, "run_times": {"this_property": ["r²SCAN+SOC single point with band energies, 2 runs (10 atoms, 100 k-points): 9 s (bands at 49 k-points) and 17 s (bands at 140 k-points) on 16 vCPUs (AMD EPYC).", "r²SCAN+SOC single point with band energies, 2 runs (10 atoms, 100 k-points): 11 s (bands at 18 k-points) and 11 s (bands at 13 k-points) on 4 vCPUs (AMD EPYC).", "Gaussian-process model of a hybrid's correction to the bands, 3 runs: 1 to 3 s each on 4 vCPUs (AMD EPYC), summing to 7 s.", "HSE06+SOC single point with band energies, 2 runs (10 atoms, 4×4×4 k-mesh, light settings): 73 s (bands at 20 k-points) and 88 s (bands at 25 k-points) on 16 vCPUs (AMD EPYC).", "BoltzTraP2, band interpolation and Boltzmann transport (10 atoms, 16 bands, 175 irreducible k-points): 13 s on 4 vCPUs (AMD EPYC).", "BoltzTraP2, band interpolation and search for valleys (10 atoms, 16 bands, 175 irreducible k-points): 5 s on 4 vCPUs (AMD EPYC).", "Together these used 53 vCPU-minutes."]}}